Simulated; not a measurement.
{"formula": "Sc4ON", "space_group": "Imma", "property": "band gap", "method": {"name": "HSE06, without phonons or spin–orbit coupling", "program": "dft", "known_error": "In our tests HSE06 left no gap in two magnets that are measured to have one of about 1 eV or more."}, "notes": ["The calculation keeps the crystal's symmetry, so it could miss a gap that needs orbitals or charges to order, or atoms to pair."], "caution": "The crystal's structure or ground state is in some doubt; see the notes after the results.", "values": {"band_gap_eV": 0.0}, "structure": {"cell": {"a": 6.431, "b": 6.435, "c": 9.076}, "sites": [["Sc", "8h", 0, 0.0129, 0.2467], ["Sc", "8i", 0.2412, 0.25, 0.007], ["O", "4a", 0, 0, 0], ["N", "4c", 0.25, 0.25, 0.25]], "relaxed_in": "r²SCAN", "starting_structure": "a calculated one from the Alexandria database"}, "ground_state": {"method": "r²SCAN", "program": "dft", "energy_above_hull_meV_per_atom": 85, "band_gap_eV": 0.0, "magnetic_order": "ferromagnetic", "kind_of_order_is_decided_in_this_method": false}, "notes_on_the_results": {"notes": ["Neither spin has a gap at the Fermi level in HSE06.", "The remaining notes are on the crystal's structure and ground state.", "The magnetic order is undecided, since a rougher run with opposed spins, which are slight within the atomic spheres, ended near or below parallel spins and wasn't followed up. DFT often gives a metal weak moments that the real one lacks, so this one's may not be real."]}, "run_times": {"this_property": ["HSE06 single point with band energies (12 atoms, 75 k-points, bands at 13 k-points, spin-polarised): 56 s on 16 vCPUs (AMD EPYC)."]}}